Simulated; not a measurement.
{"material": "amorphous Sn₀.₈Hf₀.₂O₂ on GaN", "family": "amorphous insulators on GaN and silicon carbide", "design": {"channel": "GaN", "host": "Sn", "guest": "Hf", "share": 0.2, "nitrogen": 0}, "what": "one cell of amorphous Sn₀.₈Hf₀.₂O₂", "formula": "Hf7Sn28O70", "method": "Quenched from the melt with the learned potential PET-MAD, which also gave the vibrations, and relaxed with its cell in r²SCAN (our DFT code). The gap with vibrations is from one snapshot, so its difference from the gap at rest is noisy. A gap is at Γ. It passes over one filled level for every 20 anions, and up to as many empty ones that are spread over fewer than ten atoms. The optical permittivity is from r²SCAN in VASP.", "check_against_measurements": {"summary": "Barriers for holes were compared with 18 photoemission values from three groups, mostly of simple oxides on GaN. A change of insulator within one group's values was 0.63 eV off, against 1.03 eV for predicting no change, but among the metal oxides alone it was hardly better than predicting no change. Barriers for electrons failed the same check (1.6 eV off, no better than no change), and oxynitrides, the interface's own dipole and the other properties are unchecked.", "properties": {"barrier for holes": {"bar": "missed, with an error in a change of 0.63 eV, where 0.5 was allowed and predicting no change gives 1.03", "least_change_taken_as_resolved": "0.65 eV"}}, "failed": {"barrier for electrons": "an error in a change of 1.63 eV, against a bar of 0.50 and 1.60 for predicting no change"}}, "known_limit": "Against 12 measured cases on GaN and SiC, ten of this method's conduction edges were within about 0.8 eV, as often high as low. MgO's was about 3 eV too low, and that of an oxide of Al and Ti 1.5 eV too high. So a change in the barrier for electrons between insulators was no better than predicting none.", "caveats": ["By our own rule, a cell is partly crystallised if its cations' strongest Bragg peak is over half a perfect crystal's. Glassy ones have 0.15 to 0.4 of it, and some lie between.", "The hybrid's gaps of these glasses can miss those of real films by about 2 eV either way. Silica's is 9.9 eV against a measured 8.9 (Afanas'ev and Stesmans, 2000), and MgO's barriers on GaN are 2.3 eV for holes and 0.1 for electrons, against a measured 1.2 and 2.8 (Supardan and colleagues, 2019)."], "quench_ps": 14.4, "partly_crystallised": false, "density_g_cm3": 6.828, "optical_permittivity_zz": 4.157, "gap_ev": {"r2scan": 2.011, "hse06": 3.038, "dielectric_dependent_pbe0": 3.685, "dielectric_dependent_pbe0_with_vibrations": 3.524}, "cations": {"Hf": {"anions_around": 6.857, "median_bond_angstrom": 2.14}, "Sn": {"anions_around": 5.786, "median_bond_angstrom": 2.069}}, "largest_force_left_ev_angstrom": 0.045, "structure_from_learned_potential": {"lattice_angstrom": [[11.164, 0.0, 0.0], [0.0, 11.164, 0.0], [0.0, 0.0, 11.164]], "sites_fractional": [["O", 0.1705, 0.4608, 0.9904], ["O", 0.0842, 0.9458, 0.1826], ["O", 0.5666, 0.0823, 0.5886], ["O", 0.3636, 0.1275, 0.3178], ["O", 0.3354, 0.5622, 0.188], ["O", 0.2523, 0.1915, 0.5775], ["O", 0.4819, 0.697, 0.8011], ["Sn", 0.0957, 0.7658, 0.748], ["Sn", 0.6099, 0.269, 0.9091], ["O", 0.0082, 0.2738, 0.8609], ["Sn", 0.6636, 0.0539, 0.4271], ["O", 0.0035, 0.1129, 0.6952], ["O", 0.3431, 0.5047, 0.4555], ["Sn", 0.3407, 0.6507, 0.5697], ["Sn", 0.2615, 0.3512, 0.4999], ["O", 0.9605, 0.7187, 0.8545], ["Sn", 0.6894, 0.7486, 0.4349], ["O", 0.1524, 0.0899, 0.9312], ["O", 0.8234, 0.6287, 0.4725], ["O", 0.613, 0.197, 0.3324], ["Sn", 0.9393, 0.3349, 0.0175], ["Sn", 0.8623, 0.8303, 0.9593], ["Sn", 0.478, 0.1988, 0.1984], ["O", 0.5978, 0.8933, 0.3905], ["O", 0.2713, 0.7245, 0.4122], ["O", 0.375, 0.0619, 0.7812], ["Sn", 0.7029, 0.0262, 0.7085], ["O", 0.5745, 0.0335, 0.1625], ["O", 0.7198, 0.1675, 0.8145], ["O", 0.9608, 0.4583, 0.4134], ["Hf", 0.9259, 0.5989, 0.2962], ["O", 0.7664, 0.3604, 0.9683], ["O", 0.5687, 0.4512, 0.9094], ["O", 0.8847, 0.1536, 0.0218], ["Sn", 0.737, 0.539, 0.9429], ["O", 0.8428, 0.2475, 0.2323], ["Hf", 0.5346, 0.4835, 0.7297], ["O", 0.7175, 0.4209, 0.3894], ["O", 0.0412, 0.8869, 0.6266], ["Hf", 0.9956, 0.2945, 0.3242], ["O", 0.5227, 0.408, 0.2601], ["O", 0.4424, 0.312, 0.5186], ["O", 0.9555, 0.9014, 0.4202], ["Sn", 0.7542, 0.1004, 0.1477], ["Sn", 0.1844, 0.9229, 0.0118], ["Sn", 0.5157, 0.5857, 0.1925], ["Hf", 0.4524, 0.9053, 0.1324], ["O", 0.6459, 0.4179, 0.5956], ["O", 0.8061, 0.7452, 0.2891], ["O", 0.5099, 0.2976, 0.7529], ["Sn", 0.2241, 0.7019, 0.2378], ["O", 0.94, 0.7275, 0.1], ["Sn", 0.0628, 0.622, 0.0006], ["Sn", 0.0066, 0.2919, 0.6772], ["O", 0.7056, 0.8129, 0.6077], ["O", 0.8032, 0.0259, 0.3035], ["O", 0.9681, 0.2405, 0.5052], ["O", 0.0633, 0.3072, 0.1449], ["O", 0.8345, 0.9583, 0.8211], ["O", 0.1473, 0.6728, 0.5998], ["O", 0.0582, 0.7305, 0.3214], ["O", 0.6404, 0.2466, 0.1079], ["Sn", 0.9729, 0.0848, 0.8739], ["Hf", 0.5379, 0.4542, 0.4508], ["O", 0.5856, 0.9151, 0.7929], ["O", 0.8742, 0.4659, 0.1909], ["O", 0.3376, 0.2917, 0.1088], ["O", 0.3481, 0.8185, 0.6289], ["O", 0.7191, 0.7257, 0.9316], ["O", 0.4826, 0.1666, 0.9854], ["Hf", 0.0015, 0.05, 0.5132], ["Sn", 0.3116, 0.1668, 0.9449], ["O", 0.5192, 0.599, 0.5757], ["O", 0.3525, 0.5132, 0.7056], ["O", 0.1447, 0.4028, 0.6454], ["O", 0.6678, 0.5325, 0.1151], ["O", 0.5171, 0.7471, 0.1308], ["O", 0.3093, 0.8674, 0.2365], ["Sn", 0.2141, 0.034, 0.2852], ["O", 0.3878, 0.8981, 0.9704], ["O", 0.8088, 0.9316, 0.0984], ["Sn", 0.3976, 0.8726, 0.7919], ["O", 0.1794, 0.3522, 0.3385], ["Sn", 0.2215, 0.4537, 0.8112], ["O", 0.2153, 0.8613, 0.8364], ["O", 0.1008, 0.5584, 0.1908], ["O", 0.1775, 0.9741, 0.454], ["O", 0.5744, 0.6238, 0.3585], ["O", 0.1568, 0.6167, 0.8368], ["Sn", 0.8152, 0.4637, 0.5372], ["Sn", 0.2168, 0.4125, 0.163], ["Sn", 0.4201, 0.1769, 0.6483], ["Sn", 0.9189, 0.8829, 0.2429], ["O", 0.0136, 0.926, 0.9506], ["Hf", 0.7146, 0.3796, 0.218], ["O", 0.2926, 0.0484, 0.1041], ["O", 0.1889, 0.7439, 0.0615], ["O", 0.7992, 0.0527, 0.5537], ["O", 0.702, 0.5716, 0.7624], ["O", 0.2827, 0.2919, 0.8254], ["Sn", 0.1174, 0.8075, 0.4778], ["O", 0.0628, 0.1283, 0.3436], ["Sn", 0.6457, 0.7446, 0.7595], ["O", 0.9256, 0.5108, 0.9612], ["O", 0.8849, 0.416, 0.6879]]}, "structure_after_r2scan": {"lattice_angstrom": [[11.007, 0.045, 0.228], [0.045, 11.356, 0.049], [0.228, 0.049, 11.082]], "sites_fractional": [["O", 0.1791, 0.463, 0.9886], ["O", 0.0818, 0.9439, 0.1821], ["O", 0.5653, 0.0909, 0.5974], ["O", 0.3592, 0.1265, 0.3157], ["O", 0.3369, 0.5621, 0.1839], ["O", 0.2492, 0.1957, 0.5802], ["O", 0.4866, 0.6984, 0.7997], ["Sn", 0.0953, 0.768, 0.7493], ["Sn", 0.6115, 0.2779, 0.9104], ["O", 0.0141, 0.274, 0.8616], ["Sn", 0.6592, 0.0494, 0.4353], ["O", 0.9999, 0.1129, 0.6982], ["O", 0.3404, 0.5054, 0.4566], ["Sn", 0.3383, 0.6522, 0.5658], ["Sn", 0.2614, 0.3504, 0.4956], ["O", 0.9542, 0.7202, 0.8532], ["Sn", 0.68, 0.7427, 0.4412], ["O", 0.1498, 0.0881, 0.9346], ["O", 0.815, 0.6172, 0.4642], ["O", 0.6135, 0.1794, 0.3215], ["Sn", 0.9409, 0.3336, 0.0199], ["Sn", 0.8601, 0.83, 0.9659], ["Sn", 0.475, 0.1877, 0.1889], ["O", 0.5948, 0.8919, 0.4008], ["O", 0.2741, 0.7248, 0.4076], ["O", 0.3737, 0.0638, 0.7829], ["Sn", 0.7021, 0.0357, 0.7176], ["O", 0.5752, 0.0282, 0.1503], ["O", 0.7251, 0.1768, 0.8141], ["O", 0.9629, 0.4554, 0.4099], ["Hf", 0.9234, 0.5995, 0.292], ["O", 0.7696, 0.3629, 0.9685], ["O", 0.5705, 0.4574, 0.9142], ["O", 0.8836, 0.1536, 0.0241], ["Sn", 0.7455, 0.5403, 0.9401], ["O", 0.8432, 0.2468, 0.2303], ["Hf", 0.5354, 0.4974, 0.7363], ["O", 0.7164, 0.4036, 0.3923], ["O", 0.0415, 0.8892, 0.6299], ["Hf", 0.9952, 0.2929, 0.3233], ["O", 0.5245, 0.4146, 0.263], ["O", 0.4432, 0.3142, 0.518], ["O", 0.9558, 0.9012, 0.4247], ["Sn", 0.7515, 0.1012, 0.1557], ["Sn", 0.184, 0.9209, 0.0117], ["Sn", 0.5178, 0.5854, 0.1893], ["Hf", 0.4546, 0.9006, 0.1249], ["O", 0.642, 0.4292, 0.5987], ["O", 0.8046, 0.7486, 0.2947], ["O", 0.512, 0.3089, 0.7576], ["Sn", 0.2245, 0.7005, 0.2346], ["O", 0.9366, 0.7191, 0.1017], ["Sn", 0.0646, 0.6211, 0.0011], ["Sn", 0.0061, 0.29, 0.6787], ["O", 0.7158, 0.8056, 0.606], ["O", 0.8042, 0.0265, 0.3097], ["O", 0.9695, 0.2396, 0.5076], ["O", 0.0683, 0.3075, 0.1424], ["O", 0.8283, 0.9623, 0.8306], ["O", 0.1444, 0.6754, 0.5992], ["O", 0.0569, 0.7277, 0.3237], ["O", 0.6376, 0.2481, 0.1063], ["Sn", 0.9718, 0.0824, 0.8776], ["Hf", 0.5377, 0.4586, 0.4513], ["O", 0.5848, 0.9157, 0.79], ["O", 0.8756, 0.4624, 0.1921], ["O", 0.3407, 0.2916, 0.1057], ["O", 0.3481, 0.8165, 0.6261], ["O", 0.7179, 0.7264, 0.9366], ["O", 0.4845, 0.1658, 0.9797], ["Hf", 0.9996, 0.0488, 0.517], ["Sn", 0.3106, 0.1649, 0.9428], ["O", 0.5202, 0.6082, 0.5703], ["O", 0.3533, 0.5176, 0.7068], ["O", 0.1429, 0.4048, 0.6457], ["O", 0.6754, 0.5346, 0.1141], ["O", 0.5184, 0.7451, 0.1285], ["O", 0.306, 0.8663, 0.23], ["Sn", 0.2122, 0.0324, 0.2812], ["O", 0.3862, 0.8931, 0.9662], ["O", 0.8095, 0.9319, 0.1057], ["Sn", 0.398, 0.8733, 0.7854], ["O", 0.1817, 0.3499, 0.3356], ["Sn", 0.2178, 0.4515, 0.8083], ["O", 0.215, 0.861, 0.8344], ["O", 0.1016, 0.5578, 0.1904], ["O", 0.1785, 0.9718, 0.451], ["O", 0.5753, 0.623, 0.3531], ["O", 0.1564, 0.617, 0.8343], ["Sn", 0.8157, 0.4564, 0.5347], ["Sn", 0.2205, 0.4139, 0.1603], ["Sn", 0.4155, 0.1912, 0.6585], ["Sn", 0.9155, 0.8845, 0.2499], ["O", 0.0134, 0.9225, 0.9487], ["Hf", 0.7128, 0.3781, 0.2164], ["O", 0.2942, 0.0483, 0.1008], ["O", 0.1878, 0.7437, 0.0601], ["O", 0.799, 0.0511, 0.5579], ["O", 0.7098, 0.5768, 0.7628], ["O", 0.2831, 0.2895, 0.8205], ["Sn", 0.1156, 0.8085, 0.4765], ["O", 0.0608, 0.1268, 0.3423], ["Sn", 0.6551, 0.7488, 0.7641], ["O", 0.9331, 0.5079, 0.9578], ["O", 0.8784, 0.4089, 0.6879]]}, "run_times": ["r²SCAN and HSE06 on the channel's crystal in our DFT code (4 atoms): 11 s on 16 vCPUs (Intel Xeon).", "melt, quench and vibrations of the glass with PET-MAD, 6 runs (105 atoms): 2,421 to 2,535 s each on 4 vCPUs (AMD EPYC).", "r²SCAN relaxation of the glass in our DFT code, 6 runs (105 atoms): 154 to 639 s each on 16 vCPUs (AMD EPYC, Intel Xeon).", "levels of the glass in our DFT code, once with HSE06 and twice with dielectric-dependent PBE0, 6 runs (105 atoms): 308 to 719 s each on 16 vCPUs (AMD EPYC, Intel Xeon).", "melt and quench of the insulator on the channel with PET-MAD, 10 runs (297 atoms): 724 to 1,535 s each on 16 vCPUs (AMD EPYC, Intel Xeon).", "r²SCAN relaxation of the stack in our DFT code, 10 runs (387 atoms): 436 to 2,059 s each on 16 vCPUs (AMD EPYC, Intel Xeon)."]}